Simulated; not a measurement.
{"formula": "RuRhPdPt", "space_group": "P4mm", "property": "orbital make-up of the electronic states", "method": {"name": "r²SCAN, with Löwdin's projections of the states", "program": "our DFT code", "known_error": "In our tests on 61 crystals, our DFT code and VASP agreed within 0.05 eV on a centre and 1 point on a share nine times in ten, but another choice of orbitals often changes a share by 10 to 60% of itself, and typically moves a centre by 0.1 eV, or by 0.3 for an early metal's d and 0.7 for a metal's p."}, "notes": ["Our DFT code projects the states on free atoms' orbitals, made orthogonal by Löwdin's method, and our own script averages over energy, so counts and shares are approximate.", "A shell's centre is the mean energy of the middle 80% of its filled states, over all its element's atoms, and its marks are the means around their 10% and 90% points. Its count includes its share of the bonds, so a formally empty shell has one too.", "Energies are from the Fermi level, and states are counted down to −12 eV. A shell may have gaps between its marks, so its centre is a mean and needn't be a level. Weight in a distant band can pull a mark far out, and the centre too.", "Densities of states are of both spins, and are converged to about 5%, except beside narrow peaks and in dips. Those at the Fermi level are averaged over about 0.1 eV, so beside a steep edge they take in its tail.", "The rest of the states lies in shells that aren't named, such as most elements' outer s, or in no orbital, as between the atoms. Most metals' empty p shells aren't projected on, so their neighbours' counts and shares take in part of that weight.", "These states are calculated without spin–orbit coupling, which would split Pt 5d."], "structure": {"cell": {"a": 2.713, "c": 7.792}, "sites": [["Ru", "1a", 0, 0, 0], ["Rh", "1b", 0.5, 0.5, 0.2273], ["Pd", "1a", 0, 0, 0.4857], ["Pt", "1b", 0.5, 0.5, 0.7521]], "relaxed_in": "r²SCAN", "starting_structure": "a calculated one from the Alexandria database"}, "values": {"filled_shells": {"Ru 4d": {"electrons_per_atom": 7.1, "centre_eV": -3.3, "lower_mark_eV": -6.0, "upper_mark_eV": -0.7}, "Rh 4d": {"electrons_per_atom": 8.1, "centre_eV": -3.11, "lower_mark_eV": -5.4, "upper_mark_eV": -0.7}, "Pd 4d": {"electrons_per_atom": 9.2, "centre_eV": -2.91, "lower_mark_eV": -5.2, "upper_mark_eV": -0.9}, "Pt 5d": {"electrons_per_atom": 8.9, "centre_eV": -3.77, "lower_mark_eV": -6.1, "upper_mark_eV": -1.1}}, "states_at_the_fermi_level_per_eV_per_atom": 0.9, "mean_states_per_eV_per_atom_in_ranges_from_the_fermi_level": {"−1.5 to 0 eV": 1.19, "−0.3 to 0 eV": 0.92, "0 to 0.3 eV": 1.02, "0 to 1.5 eV": 0.93}, "shares_at_the_fermi_level_percent": {"Ru 4d": 30, "Rh 4d": 26, "Pd 4d": 22, "Pt 5d": 16, "the rest": 6}, "states_at_the_fermi_level_per_eV_per_atom_of_its_element": {"Ru 4d": 1.07, "Rh 4d": 0.95, "Pd 4d": 0.79, "Pt 5d": 0.58}}, "ground_state": {"method": "r²SCAN", "program": "our DFT code", "energy_above_hull_meV_per_atom": 15, "magnetic_order": "none"}, "notes_on_the_results": {"notes": ["Within 1.5 eV of the Fermi level the density of states, per eV and atom and averaged over about 0.1 eV, is highest (1.51) at −1.45 eV. Within 1.5 eV of the Fermi level it is lowest (0.30) at the upper end of that range."]}, "run_times": {"this_property": ["Our DFT code, r²SCAN single point with density of states (4 atoms, 845 k-points, 5,184-point k-mesh for the density of states): 43 s on 4 vCPUs (AMD EPYC)."]}}